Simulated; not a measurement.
{"formula": "Ru", "space_group": "P6_3/mmc", "property": "vacancy", "of": {"defect": "Ru vacancy", "charge": 0}, "method": {"name": "r²SCAN supercell, relaxed in a fixed cell", "program": "dft", "known_error": "In 25 pure metals the vacancy's energy was 0.3 eV from the measured one on average and up to 1.1 eV off; no alloy or metallic compound was checked, and of magnetic compounds only two oxides, whose O vacancies were 0.3 and 0.9 eV too high."}, "notes": ["It is in a supercell of 48 atoms that repeats every 9.4 Å."], "values": {"formation_energy_with_its_atom_put_in_its_element_eV": 2.82, "the_same_with_no_atom_moved_eV": 2.89, "element_as": "hcp Ru (space group P6_3/mmc)", "change_of_net_moment_muB": 0.0}, "structure": {"cell": {"a": 2.704, "c": 4.261}, "sites": [["Ru", "2c", "1/3", "2/3", 0.25]], "relaxed_in": "r²SCAN", "starting_structure": "a measured one from the Crystallography Open Database"}, "ground_state": {"method": "r²SCAN", "program": "dft", "energy_above_hull_meV_per_atom": 0, "magnetic_order": "none"}, "notes_on_the_results": {"notes": ["Relaxing moves the nearest atoms: 12 Ru by 0.02 Å inwards on average.", "A learned potential (PET-OMat) gave DFT its first guess, and found no other low minimum by pushing the atoms around this vacancy."]}, "run_times": {"this_property": ["The learned potential PET-OMat, relaxations of a supercell with a vacancy (47 atoms, 1 defect position): 16 s on 16 vCPUs (AMD EPYC).", "r²SCAN relaxation in a fixed cell, 2 runs (3×3×3 k-mesh): 64 s (47 atoms, 3 steps) and 68 s (48 atoms, 4 steps) on 16 vCPUs (AMD EPYC).", "r²SCAN single point, 3 runs (47 atoms): from 1.7 min (3×3×3 k-mesh, spin-polarised) to 3.2 min (6×6×6 k-mesh) on 16 vCPUs, summing to 6.8 min.", "r²SCAN single point, 3 runs: from 2 s (2 atoms, 648 k-points) to 58 s (47 atoms, 3×3×3 k-mesh) on 4 vCPUs (AMD EPYC), summing to 63 s.", "Together these used 2.5 vCPU-hours.", "Its runs, timed or not, include those on the perfect crystal, but not any shared ones behind its element's energy."]}}